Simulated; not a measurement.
{"formula": "GeOSe", "space_group": "P-4", "property": "band gap", "method": {"name": "HSE06, without phonons or spin–orbit coupling, but for the values that name the coupling", "program": "dft", "known_error": "In our tests on 150 semiconductors to which it gave 1 to 4 eV, HSE06 missed the measured gap by 0.3 eV on average, and was up to about 1 eV too narrow in ionic ones."}, "notes": ["In our tests on 16 gaps under 4 eV, HSE06 with the coupling was 0.2 eV narrower than measured on average, and it can be 1 eV narrower in an ionic crystal."], "values": {"band_gap_eV": 2.73, "gap_type": "direct", "valence_top_at": "Γ", "conduction_bottom_at": "Γ", "least_direct_gap_eV": 2.73, "band_gap_with_spin_orbit_eV": 2.67}, "structure": {"cell": {"a": 5.32, "c": 8.957}, "sites": [["Ge", "1a", 0, 0, 0], ["Ge", "1d", 0.5, 0.5, 0.5], ["Ge", "2g", 0, 0.5, 0.2059], ["O", "4h", 0.1343, 0.2569, 0.0956], ["Se", "4h", 0.2343, 0.2629, 0.6542]], "relaxed_in": "r²SCAN", "starting_structure": "a calculated one from the Open Quantum Materials Database"}, "ground_state": {"method": "r²SCAN", "program": "dft", "energy_above_hull_meV_per_atom": 120, "band_gap_eV": 2.09, "magnetic_order": "none"}, "notes_on_the_results": {"notes": ["The gap with spin–orbit coupling is HSE06's, less the 0.06 eV that the coupling takes from the gap in r²SCAN on this structure.", "The remaining notes are on the crystal's structure and ground state.", "Another structure of this formula, one from Alexandria in space group P2_1/c, whose strongest bonds, judged by their lengths, form layers, lies 46 meV per atom below the crystal."]}, "run_times": {"this_property": ["HSE06 single point with band energies (12 atoms, 54 k-points, bands at 5 k-points): 23 s on 16 vCPUs (AMD EPYC).", "r²SCAN+SOC single point with band energies (12 atoms, 36 k-points, with a search for the band edges over many further k-points): 50 s on 16 vCPUs (Intel Xeon).", "Together these used 19 vCPU-minutes.", "Of these, the runs added for a study of the band edges with spin–orbit coupling (methods run: r²SCAN+SOC) used 13 vCPU-minutes.", "A calculation may also rest on runs that weren't added for it."]}}